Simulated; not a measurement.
{"formula": "Ba2InAlO5", "space_group": "P6_3/mmc", "property": "surface energy and band edges", "of": {"face": "(0 0 0 1)", "termination": "half a plane of BaO, with Al at 1.72 Å beneath it as cut"}, "method": {"name": "r²SCAN on a slab, with HSE06 for the band edges that are marked so", "program": "dft", "known_error": "In our tests on ten faces, ionisation energies were on average 0.4 eV off in HSE06 and 0.8 in r²SCAN, and up to 1.1 and 1.7 too low (MgO), and seven faces' affinities 0.3 and 0.4 eV off on average, and up to 0.9 and 1.2; the surface energy is untested."}, "notes": ["The cut parts groups that share a corner in the crystal, and leaves the bridging O on only one of them. Such a face may bond again in a way that wasn't found, and lie much lower.", "The band edges are the crystal's own, and leave out the face's states in the gap.", "The cut leaves half of one plane on each side, and a face that ends in a whole plane can have very different values.", "The slab is bare and stoichiometric. A learned potential (PET-OMat) chose its cut and starting positions, from which r²SCAN relaxed it, with its middle held. A reconstruction may have been missed.", "The remaining notes are on the crystal's structure and ground state.", "A real form can lie above another if it is made at high pressure or temperature. DFT can also misrank two forms, as r²SCAN puts rutile above anatase, and hcp Co above bcc.", "The gap of an oxide of Zn, Cd, In or tetravalent Sn in r²SCAN is often half the real one."], "caution": "Some of these results are doubtful; see the notes after them.", "structure": {"cell": {"a": 5.86, "c": 19.765}, "sites": [["Ba", "2a", 0, 0, 0], ["Ba", "2c", "1/3", "2/3", 0.25], ["Ba", "4f", "1/3", "2/3", 0.6057], ["In", "4f", "1/3", "2/3", 0.0667], ["Al", "4e", 0, 0, 0.1631], ["O", "2b", 0, 0, 0.25], ["O", "6g", 0.5, 0, 0], ["O", "12k", 0.1633, 0.3266, 0.1338]], "relaxed_in": "r²SCAN", "starting_structure": "a measured one from the Crystallography Open Database", "slab": {"atoms": 144, "thickness_A": 39.5, "surface_cell": {"a": 5.86, "b": 10.15, "gamma": 90.0}}}, "values": {"surface_energy_J_per_m2": 1.17, "ionisation_energy_eV": 4.39, "electron_affinity_eV": 1.91, "ionisation_energy_hse06_eV": 5.03, "electron_affinity_hse06_eV": 1.6, "gap_at_face_eV": 2.24, "filled_surface_states_above_valence_top_eV": 0.24, "tensile_surface_stress_averaged_over_directions_N_per_m": 0.2, "outer_atoms_move_out_from_slab_middle_A": {"O": -0.03, "Ba": -0.25}}, "ground_state": {"method": "r²SCAN", "program": "dft", "energy_above_hull_meV_per_atom": 18, "magnetic_order": "none"}, "notes_on_the_results": {"notes": ["Relaxed in a learned potential, the crystal itself gains a little by distorting, which may have lowered this surface energy by up to 0.05 J/m².", "The cut breaks 10.1 Ba–O (2.87 Å) and 3.4 Al–O (1.72 Å) bonds per nm², besides 3.4 Ba–O (3.38 Å) contacts, for the two new faces together.", "Another cut of this face gives 1.14 J/m², as the mean of its two sides.", "The remaining notes are on the crystal's structure and ground state.", "The crystal lies 18 meV per atom above another structure of this formula, one built by analogy with a form of Ba₂InGaO₅, in space group Imma."]}, "run_times": {"this_property": ["The learned potential PET-OMat, first guess at the structure, which DFT may not use (36 atoms): 12 s on 4 vCPUs (AMD EPYC).", "The learned potential PET-OMat, screening and relaxations of candidate slabs, 5 runs: from 3.1 min (at most 128 atoms, 1 face) to 13 min (at most 200 atoms, 8 faces) on 16 vCPUs, summing to 32 min.", "r²SCAN relaxation in a fixed cell, 6 runs (cell with vacuum): from 15 s (36 atoms, 9 k-points, 6 steps) to 2.0 min (144 atoms, 3 k-points, 9 steps) on 16 vCPUs, summing to 6.0 min.", "r²SCAN single point, 17 runs: from 15 s (72 atoms, 16 k-points) to 19 min (180 atoms, 30 k-points, cell with vacuum) on 16 vCPUs, summing to 53 min.", "r²SCAN single point, 6 runs (36 atoms): from 31 s (32 k-points) to 65 s (40 k-points) on 4 vCPUs (Intel Xeon), summing to 4.5 min.", "r²SCAN single point, 2 runs (180 atoms, 30 k-points, cell with vacuum): 11 to 15 min each on 32 vCPUs (Intel Xeon).", "r²SCAN single point with band energies, 3 runs (cell with vacuum): from 64 s (72 atoms, 16 k-points, bands at 12 k-points) to 7.9 min (144 atoms, 8 k-points, bands at 13 k-points) on 16 vCPUs (Intel Xeon), summing to 16 min.", "r²SCAN single point with band energies (36 atoms, 32 k-points, bands at 1 k-point): 28 s on 4 vCPUs (Intel Xeon).", "HSE06 single point (36 atoms, 32 k-points): 24 s on 32 vCPUs (AMD EPYC).", "HSE06 single point, 3 runs (cell with vacuum): from 34 s (36 atoms, 9 k-points) to 4.5 min (108 atoms, 3 k-points) on 16 vCPUs (Intel Xeon), summing to 8.1 min.", "Together these used 45 vCPU-hours.", "These runs were for 7 cuts of its faces together."]}}